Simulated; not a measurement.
{"series": "Bi adatoms on faces of Nb", "what_changes": "the face", "about": "These values are gathered from the members' own records, and the series may have further members that aren't given here. A pair of members is compared in the methods that have both. The methods disagree on it if two put it in opposite orders, each by more than any stated margin, and it's otherwise too close to tell if one is within that margin. Signs are counted likewise. A percentage is null where the mean size is within the margin. Agreement between methods doesn't show that they're right.", "quantities": [{"quantity": "barrier for hopping, in the easiest direction, in eV", "methods_and_checks": ["Plane-wave PAW in the DFT code. Sites and paths were searched on a learned potential that was corrected to each member's first method, and were converged in every semilocal one, while any hybrid's values are single points. A barrier for hopping is the highest saddle on the lowest route that was found from the adatom's lowest site to a copy of it, less that site's energy. On flat faces, mostly of metals, r²SCAN+rVV10's barriers have a median error of 26% against 87 measurements, which misses our mark of 20%."], "members": [{"member": "Nb(100)", "r²SCAN+rVV10": 1.695, "PBEsol": 1.591, "RPBE": 1.544}, {"member": "Nb(110)", "r²SCAN+rVV10": 0.299, "PBEsol": 0.328, "RPBE": 0.285}], "agreement": {"margin": 0.02, "all methods": {"on_each_member's_sign": {"agree": 2, "disagree": 0}, "on_each_pair's_order": {"agree": 1, "disagree": 0}}, "PBEsol against r²SCAN+rVV10": {"on_each_member's_sign": {"agree": 2, "disagree": 0}, "on_each_pair's_order": {"agree": 1, "disagree": 0}, "mean_difference": -0.0375, "mean_absolute_difference_as_percent_of_the_mean_size": 6.7, "mean_absolute_difference_in_changes_between_members_as_percent_of_their_mean_size": 9.5}, "RPBE against r²SCAN+rVV10": {"on_each_member's_sign": {"agree": 2, "disagree": 0}, "on_each_pair's_order": {"agree": 1, "disagree": 0}, "mean_difference": -0.0825, "mean_absolute_difference_as_percent_of_the_mean_size": 8.3, "mean_absolute_difference_in_changes_between_members_as_percent_of_their_mean_size": 9.8}}}, {"quantity": "adsorption energy, in eV", "methods_and_checks": ["Plane-wave PAW in the DFT code. Sites and paths were searched on a learned potential that was corrected to each member's first method, and were converged in every semilocal one, while any hybrid's values are single points. An adsorption energy is from the clean slab and the free atom, and is negative where the atom binds. Against 26 measured adsorption energies of metal atoms, nearly all on metals, r²SCAN+rVV10's median error is 26% (0.53 eV; always guessing the measured median gives 15%), and it binds too strongly in 21. That misses our mark of 10%."], "members": [{"member": "Nb(100)", "r²SCAN+rVV10": -5.039, "PBEsol": -5.21, "RPBE": -4.249}, {"member": "Nb(110)", "r²SCAN+rVV10": -4.092, "PBEsol": -4.303, "RPBE": -3.483}], "agreement": {"margin": 0.02, "all methods": {"on_each_member's_sign": {"agree": 2, "disagree": 0}, "on_each_pair's_order": {"agree": 1, "disagree": 0}}, "PBEsol against r²SCAN+rVV10": {"on_each_member's_sign": {"agree": 2, "disagree": 0}, "on_each_pair's_order": {"agree": 1, "disagree": 0}, "mean_difference": -0.191, "mean_absolute_difference_as_percent_of_the_mean_size": 4.2, "mean_absolute_difference_in_changes_between_members_as_percent_of_their_mean_size": 4.2}, "RPBE against r²SCAN+rVV10": {"on_each_member's_sign": {"agree": 2, "disagree": 0}, "on_each_pair's_order": {"agree": 1, "disagree": 0}, "mean_difference": 0.699, "mean_absolute_difference_as_percent_of_the_mean_size": 15.3, "mean_absolute_difference_in_changes_between_members_as_percent_of_their_mean_size": 19.1}}}]}